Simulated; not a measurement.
{"formula": "PtSe2F", "space_group": "P-1", "property": "band gap", "method": {"name": "HSE06, without phonons or spin–orbit coupling, but for the values that name the coupling", "program": "dft", "known_error": "We have no test on such crystals, and in our tests on nine compounds of Pd, Pt or Ir without moments, none an oxide, fluoride or chloride, HSE06 missed the measured gap by 0.3 eV on average, either way."}, "notes": ["HSE06's band edges were sought on its k-mesh, at points where the ground state's bands lie at or near their edges, and where its own levels pointed to a narrower gap. So a place that symmetry doesn't fix is usually taken from those bands, and is only rough.", "The change that spin–orbit coupling makes to the gap is from HSE06 made self-consistent with it.", "Coordinates of k are in the reciprocal axes of the conventional cell."], "values": {"band_gap_eV": 0.7, "gap_type": "indirect", "valence_top_at": "near k = (0.09, 0.45, −0.06)", "conduction_bottom_at": "zone-boundary point k = (0.5, 0, 0.5)", "least_direct_gap_eV": 1.33, "least_direct_gap_at": "zone-boundary point k = (0.5, 0, 0.5)", "band_gap_with_spin_orbit_eV": 0.64, "least_direct_gap_with_spin_orbit_eV": 1.26}, "structure": {"cell": {"a": 3.76, "b": 6.542, "c": 6.326, "alpha": 82.42, "beta": 80.27, "gamma": 85.69}, "sites": [["Pt", "1a", 0, 0, 0], ["Pt", "1e", 0.5, 0.5, 0], ["Se", "2i", 0.0178, 0.3398, 0.7764], ["Se", "2i", 0.4224, 0.151, 0.2022], ["F", "2i", 0.2155, 0.7145, 0.443]], "relaxed_in": "r²SCAN+rVV10", "starting_structure": "a calculated one from the Alexandria database"}, "ground_state": {"method": "r²SCAN+rVV10", "program": "dft", "energy_above_hull_meV_per_atom": 115, "band_gap_eV": 0.35, "band_gap_with_spin_orbit_eV": 0.28, "magnetic_order": "none"}, "run_times": {"this_property": ["HSE06 single point with band energies, 2 runs (8 atoms): 13 s (32 k-points, bands at 2 k-points) and 31 s (112 k-points, bands at 7 k-points) on 16 vCPUs (AMD EPYC).", "HSE06 single point (8 atoms, 112 k-points): 21 s on 16 vCPUs (AMD EPYC).", "HSE06+SOC single point with band energies (8 atoms, 32 k-points, bands at 2 k-points): 83 s on 16 vCPUs (AMD EPYC).", "Together these used 39 vCPU-minutes."]}}